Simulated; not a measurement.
{"material": "HfO2 with Mg on 3.12% of the cation sites and Nb on 6.25% of the cation sites, stress-free", "series": ["Fluorite oxides with 1 Mg on cation sites and 2 Nb on cation sites, in a cell of 32 formula units, stress-free: the host changes", "HfO2 with 1 X on cation sites and 2 Nb on cation sites, in a cell of 32 formula units, stress-free: the element X changes", "HfO2 with n Mg on cation sites and 2n Nb on cation sites, in a cell of 32 formula units, stress-free: the number n changes"], "method": "Plane-wave PAW DFT in our DFT code, with static nuclei, in a neutral periodic cell of 32 formula units, Hf29Nb2MgO64. Structures were searched with the learned potential PET-MAD, which also proposed the steps, and relaxed on r²SCAN+rVV10's forces at the k-point (¼, ¼, ¼). Values in r²SCAN, PBEsol and LDA are each relaxed again in that functional, on its own lattice, and HSE06's are single points on the r²SCAN+rVV10 structures. Energies, gaps and charges are taken on four k-points that include Γ, after a search for lower electronic states, which also tries spin in the main method, and in the others if the gap is narrow. A gap is between the last filled and the first empty level there, a defect's included. The smooth cutoff is centred at 570 eV, or 510 eV in HSE06. The cell's edges are free and its angles held. The polar phase's long axis is a, its polar and spacer layers alternate along b, and its polar axis is c. Space groups are those of the pure oxides. The starting state was tested for a plateau by relaxing its atoms further, towards 0.001 eV/Å, and then its cell if they moved, and any fall of over 0.5 meV per formula unit was kept. The reversed states and any minimum on a route weren't tested so. The cations are in one fixed quasi-random arrangement. Coordinations are Hoppe's effective ones, with their weighted bond lengths. The dopants' and vacancies' sites aren't searched again in the reversed state, so it can differ in energy. Uniform reversal is a climbing elastic band on which the rows of anions along c are held in step, as is the ions' net shift along a and b. The atoms are otherwise free. A barrier is its top over the starting state. That top wasn't tested for a second unstable direction, so a lower way may lie beside it. The polarisation is half the charge that a reversal moves along c, by Berry phases. Those phases, and the images' and the reversed state's energies, are at (¼, ¼, ¼). The steepest slope is the field along c at which the band's own path would run downhill throughout. Nothing is relaxed in a field, so it only estimates the intrinsic coercive field. Real films switch by nuclei and moving walls, at lower fields. The free path holds no atoms, and its barrier depends on the cell's size. It was searched with PET-MAD, on which its way between the saddles rests. The other methods have only the saddle that is highest in the main one.", "known_errors": ["The checks against measurements give mean differences, for r²SCAN+rVV10 unless another method is named. Our marks were set beforehand. A value's is in brackets, and changes between compositions or stresses have to be within 50% of their size, with 80% going the right way.", "The polarisation by the tetragonal route, against spontaneous ones inferred from Y-doped HfO2 films: 12% off on 3 values (mark 20%). This met our marks.", "That polarisation, against √3 times the remanent one of (111) HfO2 films with Ce, Y or Zr: 2.1 times as large on 5 values (mark 20%); the changes are 46% off; 2 of 2 go the right way. This missed our marks. A remanent value counts only the part of a film that is polar and switches.", "The steepest slope of a uniform reversal's energy against its polarisation, on the route where it's least, against the coercive fields along c of (111) HfO2 films with Ce, Y or Zr: 7.7 times as large on 5 values (mark 50%). This missed our marks. Films switch by nuclei and moving walls.", "Barriers have no measured values. Other dopants weren't checked, nor the effects of vacancies or strain.", "VASP's r²SCAN+rVV10 differs by 4% on 22 barriers (of 74 meV per formula unit on average).", "In undoped crystals, on 24 barriers (of 106 meV per formula unit on average), the differences from the RPA are 5% for r²SCAN+rVV10, 7% for r²SCAN, 5% for PBEsol, 9% for LDA and 12% for HSE06.", "The free path is searched twice, the second time harder, and the lower sound one is kept. ", "Our DFT code warns that the Berry phases' mesh is coarse, but 2×2×4 k-points changed 15 polarisations by 0.3% at most.", "Another quasi-random arrangement of the dopants changed 48 uniform barriers by 11% on average, and 37 meV per formula unit at most."], "starting_state": {"r²SCAN+rVV10": {"a_b_c_A": [5.225, 5.004, 5.035], "volume_per_cation_site_A3": 32.91, "by_element": {"Nb": {"coordination": 6.6, "bond_A": 2.046, "bader_charge_e": 2.88}, "Hf": {"coordination": 6.7, "bond_A": 2.128, "bader_charge_e": 2.73}, "Mg": {"coordination": 6.3, "bond_A": 2.156, "bader_charge_e": 1.78}, "O": {"coordination": 3.4, "bond_A": 2.122, "bader_charge_e": -1.35}}, "mean_anion_shifts_from_fluorite_A": {"tetragonal_along_a": 0.353, "polar_along_c": 0.284, "antipolar_along_c": 0.287}}, "gap_eV": {"r²SCAN+rVV10": 3.49, "HSE06": 4.6}}, "uniform_reversal": {"by the tetragonal structure": {"motion": "The threefold oxygens go back through their fluorite sites, and the same layers end polar.", "barrier_meV_per_formula_unit": {"r²SCAN+rVV10": 71.1, "PBEsol": 67.0, "LDA": 67.6, "HSE06": 61.8}, "polarisation_uC_per_cm2": {"r²SCAN+rVV10": 54.0, "r²SCAN": 51.9, "PBEsol": 54.4, "LDA": 57.0}, "steepest_slope_as_a_field_there_and_back_MV_per_cm": {"r²SCAN+rVV10": [15.3, 17.1], "PBEsol": [14.8, 16.1], "LDA": [16.3, 17.2]}, "reversed_state's_energy_meV_per_formula_unit": {"r²SCAN+rVV10": -1.0, "r²SCAN": -1.2, "PBEsol": -1.1, "LDA": -1.0}, "no_field": "In r²SCAN the band takes another way, or is too irregular for one.", "r²SCAN+rVV10": {"tetragonal_minimum": "yes", "anions'_mean_travel_against_the_cations_A": 0.566, "effective_charge_of_an_anion_over_that_travel_e": -1.96, "images": {"charge_switched_uC_per_cm2": [0.0, 7.2, 14.8, 24.4, 36.5, 43.5, 54.0, 65.0, 72.7, 84.4, 93.0, 100.4, 108.0], "energy_meV_per_formula_unit": [0.0, 9.2, 31.3, 57.6, 69.0, 66.9, 63.8, 67.7, 71.2, 59.9, 33.3, 9.3, -1.0], "largest_force_left_eV_per_A": 0.03}}, "top": {"r²SCAN+rVV10": {"a_b_c_A": [5.21, 5.042, 5.044], "volume_per_cation_site_A3": 33.13, "by_element": {"Nb": {"coordination": 4.6, "bond_A": 1.944, "bader_charge_e": 2.86}, "Hf": {"coordination": 6.3, "bond_A": 2.123, "bader_charge_e": 2.74}, "Mg": {"coordination": 4.9, "bond_A": 2.085, "bader_charge_e": 1.77}, "O": {"coordination": 3.1, "bond_A": 2.108, "bader_charge_e": -1.36}}, "mean_anion_shifts_from_fluorite_A": {"tetragonal_along_a": 0.308, "polar_along_c": -0.089, "antipolar_along_c": -0.067}}, "gap_eV": {"r²SCAN+rVV10": 3.78, "HSE06": 4.89}}}, "with the layers changing roles": {"motion": "The spacer layers turn polar as the polar ones turn into spacers. Halfway is the Pbcn structure, or the tetragonal one where the antipolar shift vanishes.", "barrier_meV_per_formula_unit": {"r²SCAN+rVV10": 79.6, "r²SCAN": 52.9, "PBEsol": 78.1, "LDA": 122.0, "HSE06": 39.6}, "HSE06_along_the_band": {"about": "The r²SCAN+rVV10 top is image 4, where the start is 0. HSE06 was run on each inner image whose r²SCAN+rVV10 energy over the start is positive and exceeds 80% of HSE06's at that top, and its highest counts as its top. Its own path wasn't relaxed.", "energy_by_image_meV_per_formula_unit": {"2": 26.7, "3": 39.6, "4": 36.2, "5": 8.1, "6": -13.7, "7": 5.6, "8": 30.7, "9": 34.5, "10": 23.0}}, "another_way": "In r²SCAN+rVV10 this band keeps an antipolar shift halfway, as the Pbcn structure does. A second band to the same state, begun by the tetragonal structure, has a barrier of 74.1 meV per formula unit. So this route's other values aren't for the lowest way to that state.", "polarisation_uC_per_cm2": {"r²SCAN+rVV10": 54.2, "r²SCAN": 51.9, "PBEsol": 54.4, "LDA": 57.0}, "steepest_slope_as_a_field_there_and_back_MV_per_cm": {"r²SCAN+rVV10": [14.7, 14.2], "r²SCAN": [16.6, 19.9], "PBEsol": [14.4, 14.4], "LDA": [19.2, 18.9]}, "reversed_state's_energy_meV_per_formula_unit": {"r²SCAN+rVV10": -1.7, "r²SCAN": -2.0, "PBEsol": -1.7, "LDA": -1.4}, "antipolar_shift_near_halfway_A": {"r²SCAN+rVV10": 0.4, "r²SCAN": 0.4, "PBEsol": 0.4, "LDA": 0.39}, "r²SCAN+rVV10": {"anions'_mean_travel_against_the_cations_A": 0.566, "effective_charge_of_an_anion_over_that_travel_e": -1.97, "images": {"charge_switched_uC_per_cm2": [0.0, 10.1, 21.5, 31.7, 39.9, 49.2, 54.0, 59.5, 68.4, 76.3, 86.5, 97.9, 108.3], "energy_meV_per_formula_unit": [0.0, 13.9, 47.2, 72.1, 79.8, 67.2, 55.4, 65.6, 76.4, 69.2, 45.0, 12.8, -1.7], "largest_force_left_eV_per_A": 0.04}}, "top": {"r²SCAN+rVV10": {"a_b_c_A": [5.495, 4.98, 5.106], "volume_per_cation_site_A3": 34.93, "by_element": {"Nb": {"coordination": 5.5, "bond_A": 1.984, "bader_charge_e": 2.9}, "Hf": {"coordination": 5.8, "bond_A": 2.084, "bader_charge_e": 2.74}, "Mg": {"coordination": 5.9, "bond_A": 2.111, "bader_charge_e": 1.77}, "O": {"coordination": 2.9, "bond_A": 2.077, "bader_charge_e": -1.36}}, "mean_anion_shifts_from_fluorite_A": {"tetragonal_along_a": 0.481, "polar_along_c": 0.085, "antipolar_along_c": 0.31}}, "gap_eV": {"r²SCAN+rVV10": 3.92, "HSE06": 5.03}}}, "across the cation planes": {"motion": "The threefold oxygens go on through a plane of cations, by the Pbcm structure. That moves charge the opposite way to the other two routes.", "barrier_meV_per_formula_unit": {"r²SCAN+rVV10": 158.4, "r²SCAN": 171.5, "PBEsol": 160.3, "LDA": 157.1, "HSE06": 187.8}, "polarisation_uC_per_cm2": {"r²SCAN+rVV10": 68.4, "r²SCAN": 70.0, "PBEsol": 68.2, "LDA": 67.8}, "steepest_slope_as_a_field_there_and_back_MV_per_cm": {"r²SCAN+rVV10": [16.8, 16.9], "r²SCAN": [17.6, 18.0], "PBEsol": [17.3, 17.6], "LDA": [17.6, 17.8]}, "reversed_state's_energy_meV_per_formula_unit": {"r²SCAN+rVV10": -1.6, "r²SCAN": -1.9, "PBEsol": -1.6, "LDA": -1.3}, "r²SCAN+rVV10": {"anions'_mean_travel_against_the_cations_A": 0.693, "effective_charge_of_an_anion_over_that_travel_e": -2.03, "images": {"charge_switched_uC_per_cm2": [0.0, 8.3, 19.7, 34.0, 50.6, 68.8, 86.2, 102.5, 116.9, 128.4, 136.8], "energy_meV_per_formula_unit": [0.0, 10.6, 44.3, 93.1, 138.9, 158.3, 139.6, 93.2, 43.0, 8.9, -1.6], "largest_force_left_eV_per_A": 0.05}}, "top": {"r²SCAN+rVV10": {"a_b_c_A": [5.248, 4.957, 4.94], "volume_per_cation_site_A3": 32.13, "by_element": {"Nb": {"coordination": 5.7, "bond_A": 2.0, "bader_charge_e": 2.86}, "Hf": {"coordination": 6.2, "bond_A": 2.114, "bader_charge_e": 2.72}, "Mg": {"coordination": 5.7, "bond_A": 2.118, "bader_charge_e": 1.77}, "O": {"coordination": 3.1, "bond_A": 2.093, "bader_charge_e": -1.35}}, "mean_anion_shifts_from_fluorite_A": {"tetragonal_along_a": 0.365, "polar_along_c": 0.622, "antipolar_along_c": 0.622}}, "gap_eV": {"r²SCAN+rVV10": 3.66, "HSE06": 4.73}}}}, "easiest_uniform_route": {"r²SCAN+rVV10": "by the tetragonal structure", "LDA": "by the tetragonal structure", "HSE06": "with the layers changing roles", "note": "r²SCAN+rVV10 counts the second band with the layers changing roles. The other methods have only the first bands."}, "lowest_free_path_found": {"search": "PET-MAD relaxed 14 paths, towards 3 reversed states. The one that was kept, by its r²SCAN+rVV10 top, began as the route across the cation planes, taken by single rows of oxygen. It has 4 high summits in PET-MAD, of which r²SCAN+rVV10 refined 1. No path began from the second, lower band with the layers changing roles, which might have led to a lower one.", "barrier_meV_per_formula_unit": {"r²SCAN+rVV10": 55.0, "PBEsol": 54.1, "LDA": 54.0}, "PET-MAD": {"deepest_well_on_the_way_under_both_polar_states_meV_per_formula_unit": 6}, "r²SCAN+rVV10": {"barrier_eV_per_cell": 1.76, "barrier_over_the_lowest_uniform_one": 0.77, "rows_of_oxygen_at_the_top": {"under a fifth of the way": 0, "on their way": 4, "over four fifths of the way": 4}}, "top": {"r²SCAN+rVV10": {"a_b_c_A": [5.215, 4.978, 5.033], "volume_per_cation_site_A3": 32.66, "by_element": {"Nb": {"coordination": 6.5, "bond_A": 2.041, "bader_charge_e": 2.88}, "Hf": {"coordination": 6.6, "bond_A": 2.126, "bader_charge_e": 2.73}, "Mg": {"coordination": 6.3, "bond_A": 2.156, "bader_charge_e": 1.78}, "O": {"coordination": 3.3, "bond_A": 2.117, "bader_charge_e": -1.35}}, "mean_anion_shifts_from_fluorite_A": {"tetragonal_along_a": 0.317, "polar_along_c": 0.809, "antipolar_along_c": 0.802}}, "gap_eV": {"r²SCAN+rVV10": 3.6, "HSE06": 4.71}}}, "changes": {"from": "HfO2, stress-free", "the barrier to uniform reversal by the tetragonal structure, in meV per formula unit": {"r²SCAN+rVV10": -14.5, "PBEsol": -12.8, "LDA": -11.3, "HSE06": -18.4, "methods_agree_on_the_sign": "yes among these, but there is no value in r²SCAN"}, "the barrier to uniform reversal with the layers changing roles, in meV per formula unit": {"r²SCAN+rVV10": -13.2, "r²SCAN": -12.6, "PBEsol": -12.2, "LDA": -12.6, "HSE06": -12.4, "methods_agree_on_the_sign": "yes"}, "the barrier to uniform reversal across the cation planes, in meV per formula unit": {"r²SCAN+rVV10": -9.3, "r²SCAN": -10.5, "PBEsol": -10.2, "LDA": -9.1, "HSE06": -12.3, "methods_agree_on_the_sign": "yes"}, "the barrier on the lowest free path found, in meV per formula unit": {"r²SCAN+rVV10": -5.9, "PBEsol": -5.9, "LDA": -5.7, "HSE06": -7.0, "methods_agree_on_the_sign": "yes"}, "the polarisation that reverses by the tetragonal structure, in μC/cm²": {"r²SCAN+rVV10": 0.1, "r²SCAN": -0.3, "PBEsol": 0.0, "LDA": 0.1, "methods_agree_on_the_sign": "too close to tell"}, "the polarisation that reverses across the cation planes, in μC/cm²": {"r²SCAN+rVV10": 0.2, "r²SCAN": 0.7, "PBEsol": 0.5, "LDA": 0.4, "methods_agree_on_the_sign": "too close to tell"}}, "r²SCAN+rVV10_structure_at_the_top_by_the_tetragonal_structure": {"cell_A": [[10.421, 0.0, 0.0], [0.0, 10.084, 0.0], [0.0, 0.0, 10.088]], "fractional_positions": {"Nb": "0.9973 0.0075 0.0244; 0.4909 0.4934 0.5228", "Hf": "0.0003 0.0049 0.5231; 0.0085 0.2547 0.2704; 0.0063 0.2494 0.7755; 0.9946 0.5078 0.0292; 0.9955 0.5011 0.5206; 0.9979 0.7499 0.2732; 0.0109 0.7526 0.7740; 0.2552 0.0063 0.2704; 0.2594 0.9977 0.7672; 0.2547 0.2584 0.0299; 0.2417 0.2559 0.5163; 0.2520 0.4990 0.7740; 0.2442 0.7405 0.0232; 0.2423 0.7439 0.5103; 0.4903 0.9982 0.0238; 0.4905 0.9952 0.5224; 0.5069 0.2455 0.2777; 0.5019 0.2453 0.7770; 0.4907 0.5019 0.0312; 0.5017 0.7361 0.2808; 0.5120 0.7437 0.7738; 0.7483 0.9949 0.2807; 0.7530 0.0046 0.7761; 0.7409 0.2472 0.0246; 0.7510 0.2455 0.5235; 0.7537 0.4939 0.2767; 0.7615 0.5061 0.7803; 0.7383 0.7448 0.0336; 0.7541 0.7519 0.5325", "Mg": "0.2446 0.5058 0.2705", "O": "0.1498 0.1237 0.1425; 0.1020 0.1220 0.3930; 0.1513 0.1236 0.6452; 0.0944 0.1060 0.8952; 0.0923 0.3640 0.1246; 0.1489 0.3724 0.3838; 0.0905 0.3693 0.6359; 0.1619 0.3533 0.8776; 0.1374 0.6272 0.1486; 0.0907 0.6331 0.4046; 0.1555 0.6231 0.6469; 0.1035 0.6122 0.8949; 0.0808 0.8745 0.1266; 0.1530 0.8706 0.3762; 0.0963 0.8701 0.6323; 0.1661 0.8565 0.8755; 0.4010 0.1358 0.1456; 0.3513 0.1331 0.3951; 0.4027 0.1246 0.6477; 0.3478 0.1335 0.8943; 0.3469 0.3926 0.1417; 0.4091 0.3764 0.4014; 0.3404 0.3808 0.6379; 0.4071 0.3852 0.8892; 0.3988 0.6496 0.1305; 0.3511 0.6301 0.3877; 0.4097 0.6226 0.6369; 0.3530 0.6356 0.8845; 0.3275 0.8990 0.1151; 0.4049 0.8878 0.3717; 0.3439 0.8781 0.6234; 0.4177 0.8925 0.8691; 0.6509 0.1202 0.1538; 0.6020 0.1121 0.4013; 0.6519 0.1325 0.6564; 0.5996 0.1208 0.9034; 0.5954 0.3666 0.1372; 0.6552 0.3578 0.3855; 0.5842 0.3767 0.6335; 0.6595 0.3646 0.8816; 0.6419 0.6179 0.1598; 0.5948 0.6045 0.4087; 0.6571 0.6302 0.6588; 0.6038 0.6193 0.9060; 0.5851 0.8642 0.1370; 0.6531 0.8532 0.3864; 0.5996 0.8749 0.6378; 0.6640 0.8646 0.8875; 0.9038 0.1241 0.1404; 0.8517 0.1281 0.3924; 0.9007 0.1321 0.6431; 0.8506 0.1375 0.8946; 0.8453 0.3774 0.1371; 0.9025 0.3805 0.3858; 0.8374 0.3870 0.6338; 0.9124 0.3927 0.8817; 0.8889 0.6259 0.1532; 0.8437 0.6258 0.4011; 0.9056 0.6298 0.6505; 0.8545 0.6407 0.9024; 0.8388 0.8781 0.1451; 0.9007 0.8788 0.3983; 0.8505 0.8811 0.6508; 0.9179 0.8945 0.8951"}}, "notes_on_the_results": {"doubts": ["In r²SCAN the band by the tetragonal structure settled on another way than in r²SCAN+rVV10, so its top (70.5 meV per formula unit) isn't counted as this route's barrier."]}, "run_times": ["tighter r²SCAN+rVV10 relaxations of the phases in our DFT code, 15 runs (96 atoms): 68 to 116 s each on 8 vCPUs (AMD EPYC 9755, Intel Xeon 6975P-C).", "one route's r²SCAN+rVV10 relaxations and elastic bands in our DFT code, with starts and steps from PET-MAD, 4 runs (96 atoms): 780 to 1,314 s each on 8 vCPUs (AMD EPYC 9755).", "a search for paths with PET-MAD, and its r²SCAN+rVV10 saddles in our DFT code, 2 runs (96 atoms): 1,017 to 1,884 s each on 16 vCPUs (AMD EPYC 9755).", "r²SCAN+rVV10 single points in our DFT code, with a search for lower electronic states and Bader charges (96 atoms): 2,090 s on 8 vCPUs (AMD EPYC 9755).", "the phases, bands and saddle relaxed again in r²SCAN, in our DFT code, with steps from PET-MAD (96 atoms): 3,386 s on 8 vCPUs (AMD EPYC 9755).", "tighter r²SCAN relaxations of the phases in our DFT code (96 atoms): 374 s on 8 vCPUs (AMD EPYC 9755).", "r²SCAN single points in our DFT code, with a search for lower electronic states (96 atoms): 1,027 s on 8 vCPUs (AMD EPYC 9755).", "the phases, bands and saddle relaxed again in PBEsol, in our DFT code, with steps from PET-MAD (96 atoms): 1,640 s on 8 vCPUs (AMD EPYC 9755).", "tighter PBEsol relaxations of the phases in our DFT code (96 atoms): 320 s on 8 vCPUs (AMD EPYC 9755).", "PBEsol single points in our DFT code, with a search for lower electronic states (96 atoms): 301 s on 8 vCPUs (AMD EPYC 9755).", "the phases, bands and saddle relaxed again in LDA, in our DFT code, with steps from PET-MAD (96 atoms): 1,743 s on 8 vCPUs (AMD EPYC 9755).", "tighter LDA relaxations of the phases in our DFT code (96 atoms): 319 s on 8 vCPUs (AMD EPYC 9755).", "LDA single points in our DFT code, with a search for lower electronic states (96 atoms): 242 s on 8 vCPUs (AMD EPYC 9755).", "HSE06 single points in our DFT code, with a search for lower electronic states, 2 runs (96 atoms): 78 to 90 s each on one H100.", "r²SCAN+rVV10 single points in our DFT code, with a search for lower electronic states and Berry phases (96 atoms): 2,894 s on 8 vCPUs (AMD EPYC 9755).", "r²SCAN single points in our DFT code, with a search for lower electronic states and Berry phases (96 atoms): 2,524 s on 8 vCPUs (AMD EPYC 9755).", "PBEsol single points in our DFT code, with a search for lower electronic states and Berry phases (96 atoms): 785 s on 8 vCPUs (AMD EPYC 9755).", "LDA single points in our DFT code, with a search for lower electronic states and Berry phases (96 atoms): 706 s on 8 vCPUs (AMD EPYC 9755).", "r²SCAN+rVV10 single points in our DFT code, with a search for lower electronic states, 3 runs (96 atoms): 266 to 403 s each on 8 vCPUs (AMD EPYC 9755)."]}